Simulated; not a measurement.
{"formula": "ZnNi2AsO6", "space_group": "P1", "property": "band gap and magnetic moments under pressure", "method": {"name": "r²SCAN+U (U = 2.4 eV on Ni), from cells of slightly less and more volume with the shape and atoms relaxed, at 0 K", "program": "dft", "known_error": "In our tests of r²SCAN on nine mostly stiff crystals without moments, the gap's dE/d ln V was on average 1.0 eV from the measured one and its dE/dP 7 meV per GPa, though a soft crystal's error per GPa can be many times that, and those tests say nothing of a magnet's slopes."}, "notes": ["The remaining notes are on the crystal's structure and ground state.", "In our tests on oxides of divalent Mn or Ni, the gap in r²SCAN with a U was mostly too narrow, by up to 1.8 eV.", "r²SCAN+U can choose the wrong magnetic order, or give one to a crystal that really has none."], "caution": "Some of these results are doubtful; see the notes after them.", "values": {"gap_slope_with_pressure_meV_per_GPa": 3.1, "gap_slope_with_log_volume_eV": -0.57, "least_direct_gap_slope_with_log_volume_eV": -0.63, "log_moment_slope_with_log_volume": 0.48, "hydrostatic_bulk_modulus_GPa": 187}, "structure": {"cell": {"a": 4.888, "b": 4.946, "c": 5.302, "alpha": 116.77, "beta": 90.06, "gamma": 118.56}, "sites": [["Zn", "1a", 0, 0, 0], ["Ni", "1a", 0.213, 0.4283, 0.6292], ["Ni", "1a", 0.7256, 0.4585, 0.1721], ["As", "1a", 0.5263, 0.0507, 0.5714], ["O", "1a", 0.1585, 0.6006, 0.3846], ["O", "1a", 0.3258, 0.2523, 0.8356], ["O", "1a", 0.422, 0.2279, 0.3734], ["O", "1a", 0.6029, 0.9461, 0.845], ["O", "1a", 0.7815, 0.9437, 0.3626], ["O", "1a", 0.9125, 0.5119, 0.8295]], "relaxed_in": "r²SCAN+U (U = 2.4 eV on Ni)", "starting_structure": "a calculated one from the Alexandria database"}, "ground_state": {"method": "r²SCAN+U", "program": "dft", "energy_above_hull_meV_per_atom": 43, "band_gap_eV": 0.76, "magnetic_order": "antiferromagnetic"}, "notes_on_the_results": {"notes": ["With 2% less and more volume (steps of 0.02 in ln V), and the shape and atoms relaxed, in the same magnetic order, the pressure changes by +3.96 and −3.54 GPa, which is a bulk modulus of 187 GPa. Each 1% of volume changes a by 0.27%, b by 0.28% and c by 0.36%, and the angles too.", "The r²SCAN+U gap changes by +11 meV when squeezed and by −12 meV when stretched, so dE/d ln V is −0.57 eV and dE/dP is 3.1 meV per GPa.", "The least direct gap changes by +12 meV when squeezed and by −13 meV when stretched, so its dE/d ln V is −0.63 eV and its dE/dP is 3.3 meV per GPa.", "The integral of the spin density's size, which is 0.32 μB per atom, changes by −0.94% when squeezed and by +0.98% when stretched, so d ln m/d ln V is 0.48.", "A slope of under 1 eV in the volume is within the method's error, so even its sign is unsure."]}, "run_times": {"this_property": ["r²SCAN+U relaxation in a fixed cell, 9 runs (20 atoms, 200 k-points, spin-polarised): from 80 s (5 steps) to 5.6 min (6 steps) on 16 vCPUs, summing to 20 min.", "r²SCAN+U single point with band energies, 3 runs (20 atoms, 200 k-points, bands at 77 k-points, spin-polarised): 44 to 52 s each on 16 vCPUs (AMD EPYC), summing to 2.4 min.", "Together these used 5.9 vCPU-hours."]}}